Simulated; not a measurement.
{"material": "amorphous B₀.₅Mg₀.₅O₀.₉₁N₀.₂₃ on 4H-SiC", "family": "amorphous insulators on GaN and silicon carbide", "design": {"channel": "4H-SiC", "host": "B", "guest": "Mg", "share": 0.5, "nitrogen": 0.2}, "what": "one periodic stack of amorphous B₀.₅Mg₀.₅O₀.₉₁N₀.₂₃ and 4H-SiC(0001), with two interfaces", "formula": "Mg30B30C120H24N16O63Si120", "method": "Quenched from the melt with the learned potential PET-MAD, and partly relaxed in r²SCAN with the channel's inner planes held. The barriers use this stack's line-up, HSE06 edges for the channel, and dielectric-dependent PBE0 edges for the vibrating glass. The channel is two mirrored halves, whose backs are capped with hydrogen and face each other across a gap.", "check_against_measurements": {"summary": "Barriers for holes were compared with 18 photoemission values from three groups, mostly of simple oxides on GaN. A change of insulator within one group's values was 0.63 eV off, against 1.03 eV for predicting no change, but among the metal oxides alone it was hardly better than predicting no change. Barriers for electrons failed the same check (1.6 eV off, no better than no change), and oxynitrides, the interface's own dipole and the other properties are unchecked.", "properties": {"barrier for holes": {"bar": "missed, with an error in a change of 0.63 eV, where 0.5 was allowed and predicting no change gives 1.03", "least_change_taken_as_resolved": "0.65 eV"}}, "failed": {"barrier for electrons": "an error in a change of 1.63 eV, against a bar of 0.50 and 1.60 for predicting no change"}}, "known_limit": "Against 12 measured cases on GaN and SiC, ten of this method's conduction edges were within about 0.8 eV, as often high as low. MgO's was about 3 eV too low, and that of an oxide of Al and Ti 1.5 eV too high. So a change in the barrier for electrons between insulators was no better than predicting none.", "caveats": ["By our own rule, a cell is partly crystallised if its cations' strongest Bragg peak is over half a perfect crystal's. Glassy ones have 0.15 to 0.4 of it, and some lie between.", "The hybrid's gaps of these glasses can miss those of real films by about 2 eV either way. Silica's is 9.9 eV against a measured 8.9 (Afanas'ev and Stesmans, 2000), and MgO's barriers on GaN are 2.3 eV for holes and 0.1 for electrons, against a measured 1.2 and 2.8 (Supardan and colleagues, 2019)."], "why_null": "On GaN, this method put the conduction edge about 3 eV too low for MgO, and 1.5 eV too high for an oxide of Al and Ti, so it gives no barrier for electrons for insulators like those.", "quench_ps": 14.7, "partly_crystallised": false, "strongest_bragg_peak_of_the_cations": 0.186, "barriers_ev": {"electrons": null, "holes": 3.285}, "r2scan_gap_at_one_k_point_ev": 2.159, "largest_force_left_ev_angstrom": 0.06, "structure_from_learned_potential": {"lattice_angstrom": [[9.228, 5.328, 0.0], [-9.228, 5.328, 0.0], [0.0, 0.0, 45.912]], "sites_fractional": [["Si", 0.0026, 0.5106, 0.5968], ["Si", 0.1611, 0.8341, 0.5952], ["Si", 0.0001, 0.006, 0.5965], ["Si", 0.1649, 0.3401, 0.5973], ["Si", 0.3365, 0.6729, 0.5982], ["Si", 0.3343, 0.1705, 0.5976], ["Si", 0.4994, 0.5023, 0.5983], ["Si", 0.6722, 0.8392, 0.6001], ["Si", 0.4919, 0.993, 0.5964], ["Si", 0.6679, 0.3344, 0.5968], ["Si", 0.8356, 0.6691, 0.5968], ["Si", 0.8281, 0.1728, 0.5976], ["C", 0.1692, 0.6716, 0.5826], ["C", 0.3295, 0.0014, 0.5834], ["C", 0.1683, 0.1727, 0.5837], ["C", 0.3339, 0.5046, 0.5837], ["C", 0.503, 0.8346, 0.5834], ["C", 0.5016, 0.3363, 0.5841], ["C", 0.668, 0.6693, 0.5848], ["C", 0.834, 0.0077, 0.5843], ["C", 0.6596, 0.1644, 0.5834], ["C", 0.833, 0.5017, 0.5829], ["C", 0.9973, 0.8373, 0.5825], ["C", 0.9971, 0.3388, 0.5842], ["Si", 0.1675, 0.6673, 0.5418], ["Si", 0.3326, 0.0002, 0.542], ["Si", 0.1671, 0.1679, 0.5424], ["Si", 0.3337, 0.5012, 0.5426], ["Si", 0.5008, 0.8332, 0.5425], ["Si", 0.5003, 0.334, 0.5425], ["Si", 0.6666, 0.6672, 0.543], ["Si", 0.8329, 0.0013, 0.5427], ["Si", 0.6651, 0.1657, 0.5421], ["Si", 0.8331, 0.5001, 0.5419], ["Si", 0.9991, 0.8339, 0.5417], ["Si", 0.9995, 0.3343, 0.5425], ["C", 0.1667, 0.5, 0.5285], ["C", 0.3333, 0.8333, 0.5285], ["C", 0.1667, 1.0, 0.5285], ["C", 0.3333, 0.3333, 0.5285], ["C", 0.5, 0.6667, 0.5285], ["C", 0.5, 0.1667, 0.5285], ["C", 0.6667, 0.5, 0.5285], ["C", 0.8333, 0.8333, 0.5285], ["C", 0.6667, 1.0, 0.5285], ["C", 0.8333, 0.3333, 0.5285], ["C", 0.0, 0.6667, 0.5285], ["C", 0.0, 0.1667, 0.5285], ["Si", 0.1667, 0.5, 0.4872], ["Si", 0.3333, 0.8333, 0.4872], ["Si", 0.1667, 1.0, 0.4872], ["Si", 0.3333, 0.3333, 0.4872], ["Si", 0.5, 0.6667, 0.4872], ["Si", 0.5, 0.1667, 0.4872], ["Si", 0.6667, 0.5, 0.4872], ["Si", 0.8333, 0.8333, 0.4872], ["Si", 0.6667, 1.0, 0.4872], ["Si", 0.8333, 0.3333, 0.4872], ["Si", 0.0, 0.6667, 0.4872], ["Si", 0.0, 0.1667, 0.4872], ["C", 0.1667, 0.6667, 0.4735], ["C", 0.3333, 0.0, 0.4735], ["C", 0.1667, 0.1667, 0.4735], ["C", 0.3333, 0.5, 0.4735], ["C", 0.5, 0.8333, 0.4735], ["C", 0.5, 0.3333, 0.4735], ["C", 0.6667, 0.6667, 0.4735], ["C", 0.8333, 0.0, 0.4735], ["C", 0.6667, 0.1667, 0.4735], ["C", 0.8333, 0.5, 0.4735], ["C", 0.0, 0.8333, 0.4735], ["C", 0.0, 0.3333, 0.4735], ["Si", 0.1667, 0.6667, 0.4324], ["Si", 0.3333, 0.0, 0.4324], ["Si", 0.1667, 0.1667, 0.4324], ["Si", 0.3333, 0.5, 0.4324], ["Si", 0.5, 0.8333, 0.4324], ["Si", 0.5, 0.3333, 0.4324], ["Si", 0.6667, 0.6667, 0.4324], ["Si", 0.8333, 0.0, 0.4324], ["Si", 0.6667, 0.1667, 0.4324], ["Si", 0.8333, 0.5, 0.4324], ["Si", 0.0, 0.8333, 0.4324], ["Si", 0.0, 0.3333, 0.4324], ["C", 1.0, 0.5, 0.4188], ["C", 0.1667, 0.8333, 0.4188], ["C", 0.0, 0.0, 0.4188], ["C", 0.1667, 0.3333, 0.4188], ["C", 0.3333, 0.6667, 0.4188], ["C", 0.3333, 0.1667, 0.4188], ["C", 0.5, 0.5, 0.4188], ["C", 0.6667, 0.8333, 0.4188], ["C", 0.5, 1.0, 0.4188], ["C", 0.6667, 0.3333, 0.4188], ["C", 0.8333, 0.6667, 0.4188], ["C", 0.8333, 0.1667, 0.4188], ["Si", 1.0, 0.5, 0.3775], ["Si", 0.1667, 0.8333, 0.3775], ["Si", 0.0, 0.0, 0.3775], ["Si", 0.1667, 0.3333, 0.3775], ["Si", 0.3333, 0.6667, 0.3775], ["Si", 0.3333, 0.1667, 0.3775], ["Si", 0.5, 0.5, 0.3775], ["Si", 0.6667, 0.8333, 0.3775], ["Si", 0.5, 1.0, 0.3775], ["Si", 0.6667, 0.3333, 0.3775], ["Si", 0.8333, 0.6667, 0.3775], ["Si", 0.8333, 0.1667, 0.3775], ["C", 0.1667, 0.6667, 0.3638], ["C", 0.3333, 0.0, 0.3638], ["C", 0.1667, 0.1667, 0.3638], ["C", 0.3333, 0.5, 0.3638], ["C", 0.5, 0.8333, 0.3638], ["C", 0.5, 0.3333, 0.3638], ["C", 0.6667, 0.6667, 0.3638], ["C", 0.8333, 0.0, 0.3638], ["C", 0.6667, 0.1667, 0.3638], ["C", 0.8333, 0.5, 0.3638], ["C", 0.0, 0.8333, 0.3638], ["C", 0.0, 0.3333, 0.3638], ["H", 0.1667, 0.6667, 0.3405], ["H", 0.3333, 0.0, 0.3405], ["H", 0.1667, 0.1667, 0.3405], ["H", 0.3333, 0.5, 0.3405], ["H", 0.5, 0.8333, 0.3405], ["H", 0.5, 0.3333, 0.3405], ["H", 0.6667, 0.6667, 0.3405], ["H", 0.8333, 0.0, 0.3405], ["H", 0.6667, 0.1667, 0.3405], ["H", 0.8333, 0.5, 0.3405], ["H", 0.0, 0.8333, 0.3405], ["H", 0.0, 0.3333, 0.3405], ["Si", 0.993, 0.5061, 0.9999], ["Si", 0.1668, 0.8341, 0.9987], ["Si", 0.004, 0.01, 0.0002], ["Si", 0.1682, 0.3347, 0.0005], ["Si", 0.3334, 0.6662, 0.0003], ["Si", 0.3359, 0.1677, 0.9993], ["Si", 0.499, 0.5003, 0.9993], ["Si", 0.6706, 0.8301, 0.0003], ["Si", 0.5007, 0.0011, 0.9994], ["Si", 0.6648, 0.3328, 0.0003], ["Si", 0.8283, 0.6666, 0.0008], ["Si", 0.8309, 0.1646, 0.9997], ["C", 0.1643, 0.667, 0.0132], ["C", 0.3332, 0.9993, 0.013], ["C", 0.1705, 0.1699, 0.0141], ["C", 0.3323, 0.5001, 0.0137], ["C", 0.5025, 0.8348, 0.0129], ["C", 0.4994, 0.3332, 0.0138], ["C", 0.6647, 0.6648, 0.0149], ["C", 0.835, 0.0016, 0.0141], ["C", 0.6659, 0.1665, 0.0137], ["C", 0.8295, 0.5009, 0.0143], ["C", 0.0003, 0.8373, 0.0121], ["C", 0.9985, 0.3371, 0.0119], ["Si", 0.1661, 0.6667, 0.0546], ["Si", 0.3334, 0.9998, 0.0545], ["Si", 0.1677, 0.1673, 0.055], ["Si", 0.3333, 0.4999, 0.0548], ["Si", 0.5007, 0.8338, 0.0545], ["Si", 0.4998, 0.3333, 0.0547], ["Si", 0.6661, 0.6661, 0.0552], ["Si", 0.8336, 0.0002, 0.0549], ["Si", 0.6662, 0.1662, 0.0548], ["Si", 0.8324, 0.5, 0.0552], ["Si", 0.0002, 0.8345, 0.0543], ["Si", 0.9997, 0.3344, 0.0543], ["C", 0.1667, 0.5, 0.0684], ["C", 0.3333, 0.8333, 0.0684], ["C", 0.1667, 1.0, 0.0684], ["C", 0.3333, 0.3333, 0.0684], ["C", 0.5, 0.6667, 0.0684], ["C", 0.5, 0.1667, 0.0684], ["C", 0.6667, 0.5, 0.0684], ["C", 0.8333, 0.8333, 0.0684], ["C", 0.6667, 1.0, 0.0684], ["C", 0.8333, 0.3333, 0.0684], ["C", 0.0, 0.6667, 0.0684], ["C", 0.0, 0.1667, 0.0684], ["Si", 0.1667, 0.5, 0.1097], ["Si", 0.3333, 0.8333, 0.1097], ["Si", 0.1667, 1.0, 0.1097], ["Si", 0.3333, 0.3333, 0.1097], ["Si", 0.5, 0.6667, 0.1097], ["Si", 0.5, 0.1667, 0.1097], ["Si", 0.6667, 0.5, 0.1097], ["Si", 0.8333, 0.8333, 0.1097], ["Si", 0.6667, 1.0, 0.1097], ["Si", 0.8333, 0.3333, 0.1097], ["Si", 0.0, 0.6667, 0.1097], ["Si", 0.0, 0.1667, 0.1097], ["C", 0.1667, 0.6667, 0.1234], ["C", 0.3333, 0.0, 0.1234], ["C", 0.1667, 0.1667, 0.1234], ["C", 0.3333, 0.5, 0.1234], ["C", 0.5, 0.8333, 0.1234], ["C", 0.5, 0.3333, 0.1234], ["C", 0.6667, 0.6667, 0.1234], ["C", 0.8333, 0.0, 0.1234], ["C", 0.6667, 0.1667, 0.1234], ["C", 0.8333, 0.5, 0.1234], ["C", 0.0, 0.8333, 0.1234], ["C", 0.0, 0.3333, 0.1234], ["Si", 0.1667, 0.6667, 0.1645], ["Si", 0.3333, 0.0, 0.1645], ["Si", 0.1667, 0.1667, 0.1645], ["Si", 0.3333, 0.5, 0.1645], ["Si", 0.5, 0.8333, 0.1645], ["Si", 0.5, 0.3333, 0.1645], ["Si", 0.6667, 0.6667, 0.1645], ["Si", 0.8333, 0.0, 0.1645], ["Si", 0.6667, 0.1667, 0.1645], ["Si", 0.8333, 0.5, 0.1645], ["Si", 0.0, 0.8333, 0.1645], ["Si", 0.0, 0.3333, 0.1645], ["C", 1.0, 0.5, 0.1781], ["C", 0.1667, 0.8333, 0.1781], ["C", 0.0, 0.0, 0.1781], ["C", 0.1667, 0.3333, 0.1781], ["C", 0.3333, 0.6667, 0.1781], ["C", 0.3333, 0.1667, 0.1781], ["C", 0.5, 0.5, 0.1781], ["C", 0.6667, 0.8333, 0.1781], ["C", 0.5, 1.0, 0.1781], ["C", 0.6667, 0.3333, 0.1781], ["C", 0.8333, 0.6667, 0.1781], ["C", 0.8333, 0.1667, 0.1781], ["Si", 1.0, 0.5, 0.2194], ["Si", 0.1667, 0.8333, 0.2194], ["Si", 0.0, 0.0, 0.2194], ["Si", 0.1667, 0.3333, 0.2194], ["Si", 0.3333, 0.6667, 0.2194], ["Si", 0.3333, 0.1667, 0.2194], ["Si", 0.5, 0.5, 0.2194], ["Si", 0.6667, 0.8333, 0.2194], ["Si", 0.5, 1.0, 0.2194], ["Si", 0.6667, 0.3333, 0.2194], ["Si", 0.8333, 0.6667, 0.2194], ["Si", 0.8333, 0.1667, 0.2194], ["C", 0.1667, 0.6667, 0.2331], ["C", 0.3333, 0.0, 0.2331], ["C", 0.1667, 0.1667, 0.2331], ["C", 0.3333, 0.5, 0.2331], ["C", 0.5, 0.8333, 0.2331], ["C", 0.5, 0.3333, 0.2331], ["C", 0.6667, 0.6667, 0.2331], ["C", 0.8333, 0.0, 0.2331], ["C", 0.6667, 0.1667, 0.2331], ["C", 0.8333, 0.5, 0.2331], ["C", 0.0, 0.8333, 0.2331], ["C", 0.0, 0.3333, 0.2331], ["H", 0.1667, 0.6667, 0.2564], ["H", 0.3333, 0.0, 0.2564], ["H", 0.1667, 0.1667, 0.2564], ["H", 0.3333, 0.5, 0.2564], ["H", 0.5, 0.8333, 0.2564], ["H", 0.5, 0.3333, 0.2564], ["H", 0.6667, 0.6667, 0.2564], ["H", 0.8333, 0.0, 0.2564], ["H", 0.6667, 0.1667, 0.2564], ["H", 0.8333, 0.5, 0.2564], ["H", 0.0, 0.8333, 0.2564], ["H", 0.0, 0.3333, 0.2564], ["B", 0.507, 0.2558, 0.7935], ["O", 0.1563, 0.6272, 0.8362], ["O", 0.1581, 0.315, 0.9644], ["O", 0.3011, 0.851, 0.7321], ["Mg", 0.4873, 0.9237, 0.7064], ["B", 0.9908, 0.0494, 0.6591], ["O", 0.1319, 0.8608, 0.8935], ["O", 0.8531, 0.872, 0.7355], ["B", 0.4189, 0.8686, 0.8107], ["O", 0.9171, 0.0235, 0.8294], ["B", 0.1778, 0.7088, 0.8121], ["O", 0.4684, 0.3501, 0.807], ["B", 0.4854, 0.1928, 0.8894], ["O", 0.1289, 0.2615, 0.7821], ["O", 0.2855, 0.5199, 0.7332], ["O", 0.5671, 0.3067, 0.9076], ["Mg", 0.2829, 0.9998, 0.6565], ["O", 0.3279, 0.4934, 0.6822], ["O", 0.0051, 0.0082, 0.6318], ["N", 0.8211, 0.6626, 0.9628], ["B", 0.5731, 0.4689, 0.7029], ["Mg", 0.6852, 0.1803, 0.9426], ["B", 0.5932, 0.6673, 0.8115], ["B", 0.8818, 0.5829, 0.9483], ["Mg", 0.3323, 0.712, 0.7518], ["O", 0.5327, 0.1293, 0.7152], ["Mg", 0.562, 0.8802, 0.8708], ["N", 0.2801, 0.9709, 0.8508], ["O", 0.8094, 0.8119, 0.9222], ["O", 0.2684, 0.3504, 0.834], ["O", 0.4963, 0.495, 0.9646], ["N", 0.65, 0.7976, 0.7963], ["O", 0.8084, 0.1898, 0.6332], ["N", 0.6345, 0.3836, 0.6957], ["N", 0.6764, 0.8381, 0.6361], ["Mg", 0.1431, 0.7926, 0.7043], ["N", 0.7727, 0.0869, 0.8627], ["O", 0.0281, 0.1826, 0.9222], ["B", 0.2493, 0.9749, 0.8812], ["O", 0.3341, 0.6703, 0.9652], ["Mg", 0.8782, 0.883, 0.7946], ["O", 0.8499, 0.4322, 0.8481], ["O", 0.138, 0.8199, 0.6315], ["N", 0.8299, 0.6875, 0.7732], ["O", 0.9769, 0.7224, 0.7353], ["Mg", 0.0839, 0.761, 0.8528], ["B", 0.3541, 0.4875, 0.7111], ["O", 0.6841, 0.3273, 0.633], ["N", 0.3137, 0.7664, 0.7949], ["Mg", 0.2307, 0.9735, 0.8032], ["Mg", 0.834, 0.3137, 0.7717], ["Mg", 0.3559, 0.0548, 0.7384], ["O", 0.0853, 0.7613, 0.8089], ["O", 0.1635, 0.352, 0.6325], ["O", 0.8674, 0.6647, 0.6322], ["O", 0.6053, 0.8548, 0.6845], ["O", 0.6888, 0.2019, 0.6756], ["Mg", 0.7924, 0.5285, 0.806], ["O", 0.3476, 0.0838, 0.9007], ["Mg", 0.261, 0.529, 0.8476], ["Mg", 0.176, 0.6624, 0.9426], ["N", 0.6859, 0.8192, 0.9634], ["B", 0.8834, 0.7738, 0.7467], ["O", 0.6655, 0.3282, 0.9646], ["N", 0.5527, 0.8254, 0.7449], ["O", 0.1326, 0.1412, 0.6725], ["Mg", 0.0533, 0.2359, 0.8247], ["O", 0.4894, 0.4933, 0.6338], ["Mg", 0.0345, 0.3481, 0.9007], ["B", 0.0744, 0.1879, 0.9499], ["B", 0.391, 0.4094, 0.8182], ["O", 0.0105, 0.4147, 0.6895], ["B", 0.4356, 0.0392, 0.8478], ["O", 0.0164, 0.5479, 0.6326], ["N", 0.8651, 0.0031, 0.6756], ["O", 0.4546, 0.9648, 0.6323], ["B", 0.3083, 0.6783, 0.8982], ["Mg", 0.9327, 0.7621, 0.9037], ["N", 0.537, 0.1681, 0.8631], ["Mg", 0.9054, 0.0654, 0.7175], ["Mg", 0.1571, 0.504, 0.6571], ["N", 0.087, 0.0019, 0.7816], ["O", 0.0012, 0.6826, 0.6739], ["O", 0.5031, 0.004, 0.9625], ["O", 0.6917, 0.6414, 0.8289], ["Mg", 0.7793, 0.5571, 0.67], ["O", 0.3573, 0.8021, 0.9149], ["O", 0.8124, 0.2569, 0.904], ["Mg", 0.7663, 0.4048, 0.8892], ["B", 0.8159, 0.9923, 0.8501], ["B", 0.7633, 0.7545, 0.9494], ["O", 0.7325, 0.841, 0.8592], ["O", 0.6675, 0.0055, 0.9115], ["Mg", 0.1303, 0.3297, 0.743], ["B", 0.6136, 0.2414, 0.6962], ["B", 0.7226, 0.9084, 0.6632], ["O", 0.0416, 0.3674, 0.8567], ["O", 0.3368, 0.1713, 0.6333], ["B", 0.5979, 0.8129, 0.7704], ["O", 0.8237, 0.1525, 0.9645], ["B", 0.7523, 0.1172, 0.8919], ["B", 0.3742, 0.8282, 0.6473], ["O", 0.8782, 0.5668, 0.9185], ["O", 0.9273, 0.5209, 0.7713], ["Mg", 0.5048, 0.3438, 0.9459], ["O", 0.3312, 0.8528, 0.6743], ["Mg", 0.5055, 0.6603, 0.6568], ["N", 0.3372, 0.6891, 0.636], ["N", 0.9084, 0.2556, 0.7356], ["B", 0.1609, 0.1091, 0.7005], ["O", 0.9053, 0.302, 0.8133], ["O", 0.4469, 0.4354, 0.7193], ["O", 0.1238, 0.1634, 0.7235], ["O", 0.9733, 0.536, 0.9632], ["O", 0.4062, 0.1303, 0.7809], ["B", 0.7275, 0.2394, 0.6473], ["B", 0.9192, 0.6332, 0.7608], ["O", 0.393, 0.6806, 0.8752], ["Mg", 0.6911, 0.1898, 0.8327], ["O", 0.0157, 0.0496, 0.9641], ["B", 0.9479, 0.3355, 0.711], ["B", 0.0115, 0.6836, 0.6436], ["O", 0.8824, 0.7284, 0.8622], ["B", 0.1163, 0.1343, 0.7795], ["Mg", 0.6612, 0.7691, 0.7157], ["N", 0.5044, 0.9732, 0.8295], ["O", 0.6547, 0.3003, 0.7959], ["Mg", 0.312, 0.3282, 0.6526], ["Mg", 0.3231, 0.9931, 0.9416], ["Mg", 0.5069, 0.8274, 0.945], ["B", 0.7722, 0.7382, 0.851], ["O", 0.3434, 0.164, 0.9635], ["O", 0.6454, 0.6117, 0.692], ["O", 0.2249, 0.0256, 0.7017], ["O", 0.1786, 0.5572, 0.9059], ["O", 0.1729, 0.8301, 0.9629], ["B", 0.9402, 0.3802, 0.8397], ["O", 0.4497, 0.5615, 0.8141], ["Mg", 0.8315, 0.0014, 0.9374]]}, "structure_after_r2scan": {"lattice_angstrom": [[9.228, 5.328, 0.0], [-9.228, 5.328, 0.0], [0.0, 0.0, 45.912]], "sites_fractional": [["Si", 0.0013, 0.5063, 0.5962], ["Si", 0.1596, 0.8303, 0.5951], ["Si", 0.9993, 0.003, 0.5966], ["Si", 0.1638, 0.3358, 0.5972], ["Si", 0.335, 0.6685, 0.5976], ["Si", 0.3331, 0.1667, 0.5974], ["Si", 0.498, 0.498, 0.598], ["Si", 0.671, 0.8352, 0.5998], ["Si", 0.4903, 0.9896, 0.5961], ["Si", 0.6677, 0.3311, 0.5967], ["Si", 0.8341, 0.6655, 0.5967], ["Si", 0.8279, 0.1686, 0.5971], ["C", 0.168, 0.6685, 0.5824], ["C", 0.3284, 0.9982, 0.5833], ["C", 0.1671, 0.1692, 0.5836], ["C", 0.3326, 0.5007, 0.5836], ["C", 0.5023, 0.8319, 0.5833], ["C", 0.501, 0.3328, 0.5841], ["C", 0.6665, 0.6657, 0.5848], ["C", 0.8333, 0.0041, 0.5841], ["C", 0.6589, 0.1611, 0.5834], ["C", 0.8319, 0.4986, 0.5828], ["C", 0.9962, 0.8345, 0.5826], ["C", 0.9965, 0.3354, 0.584], ["Si", 0.1673, 0.6669, 0.5418], ["Si", 0.3322, 0.9996, 0.542], ["Si", 0.167, 0.1674, 0.5424], ["Si", 0.3335, 0.5005, 0.5425], ["Si", 0.5007, 0.8327, 0.5424], ["Si", 0.5003, 0.3334, 0.5425], ["Si", 0.6665, 0.6665, 0.5429], ["Si", 0.8329, 0.0007, 0.5426], ["Si", 0.6648, 0.165, 0.5421], ["Si", 0.8328, 0.4995, 0.5419], ["Si", 0.9989, 0.8335, 0.5418], ["Si", 0.9994, 0.3338, 0.5424], ["C", 0.1667, 0.5, 0.5285], ["C", 0.3333, 0.8333, 0.5285], ["C", 0.1667, 1.0, 0.5285], ["C", 0.3333, 0.3333, 0.5285], ["C", 0.5, 0.6667, 0.5285], ["C", 0.5, 0.1667, 0.5285], ["C", 0.6667, 0.5, 0.5285], ["C", 0.8333, 0.8333, 0.5285], ["C", 0.6667, 1.0, 0.5285], ["C", 0.8333, 0.3333, 0.5285], ["C", 0.0, 0.6667, 0.5285], ["C", 0.0, 0.1667, 0.5285], ["Si", 0.1667, 0.5, 0.4872], ["Si", 0.3333, 0.8333, 0.4872], ["Si", 0.1667, 1.0, 0.4872], ["Si", 0.3333, 0.3333, 0.4872], ["Si", 0.5, 0.6667, 0.4872], ["Si", 0.5, 0.1667, 0.4872], ["Si", 0.6667, 0.5, 0.4872], ["Si", 0.8333, 0.8333, 0.4872], ["Si", 0.6667, 1.0, 0.4872], ["Si", 0.8333, 0.3333, 0.4872], ["Si", 0.0, 0.6667, 0.4872], ["Si", 0.0, 0.1667, 0.4872], ["C", 0.1667, 0.6667, 0.4735], ["C", 0.3333, 0.0, 0.4735], ["C", 0.1667, 0.1667, 0.4735], ["C", 0.3333, 0.5, 0.4735], ["C", 0.5, 0.8333, 0.4735], ["C", 0.5, 0.3333, 0.4735], ["C", 0.6667, 0.6667, 0.4735], ["C", 0.8333, 0.0, 0.4735], ["C", 0.6667, 0.1667, 0.4735], ["C", 0.8333, 0.5, 0.4735], ["C", 0.0, 0.8333, 0.4735], ["C", 0.0, 0.3333, 0.4735], ["Si", 0.1667, 0.6667, 0.4324], ["Si", 0.3333, 0.0, 0.4324], ["Si", 0.1667, 0.1667, 0.4324], ["Si", 0.3333, 0.5, 0.4324], ["Si", 0.5, 0.8333, 0.4324], ["Si", 0.5, 0.3333, 0.4324], ["Si", 0.6667, 0.6667, 0.4324], ["Si", 0.8333, 0.0, 0.4324], ["Si", 0.6667, 0.1667, 0.4324], ["Si", 0.8333, 0.5, 0.4324], ["Si", 0.0, 0.8333, 0.4324], ["Si", 0.0, 0.3333, 0.4324], ["C", 1.0, 0.5, 0.4188], ["C", 0.1667, 0.8333, 0.4188], ["C", 0.0, 0.0, 0.4188], ["C", 0.1667, 0.3333, 0.4188], ["C", 0.3333, 0.6667, 0.4188], ["C", 0.3333, 0.1667, 0.4188], ["C", 0.5, 0.5, 0.4188], ["C", 0.6667, 0.8333, 0.4188], ["C", 0.5, 1.0, 0.4188], ["C", 0.6667, 0.3333, 0.4188], ["C", 0.8333, 0.6667, 0.4188], ["C", 0.8333, 0.1667, 0.4188], ["Si", 1.0, 0.5, 0.3775], ["Si", 0.1667, 0.8333, 0.3775], ["Si", 0.0, 0.0, 0.3775], ["Si", 0.1667, 0.3333, 0.3775], ["Si", 0.3333, 0.6667, 0.3775], ["Si", 0.3333, 0.1667, 0.3775], ["Si", 0.5, 0.5, 0.3775], ["Si", 0.6667, 0.8333, 0.3775], ["Si", 0.5, 1.0, 0.3775], ["Si", 0.6667, 0.3333, 0.3775], ["Si", 0.8333, 0.6667, 0.3775], ["Si", 0.8333, 0.1667, 0.3775], ["C", 0.1667, 0.6667, 0.3638], ["C", 0.3333, 0.0, 0.3638], ["C", 0.1667, 0.1667, 0.3638], ["C", 0.3333, 0.5, 0.3638], ["C", 0.5, 0.8333, 0.3638], ["C", 0.5, 0.3333, 0.3638], ["C", 0.6667, 0.6667, 0.3638], ["C", 0.8333, 0.0, 0.3638], ["C", 0.6667, 0.1667, 0.3638], ["C", 0.8333, 0.5, 0.3638], ["C", 0.0, 0.8333, 0.3638], ["C", 0.0, 0.3333, 0.3638], ["H", 0.1667, 0.6667, 0.3405], ["H", 0.3333, 0.0, 0.3405], ["H", 0.1667, 0.1667, 0.3405], ["H", 0.3333, 0.5, 0.3405], ["H", 0.5, 0.8333, 0.3405], ["H", 0.5, 0.3333, 0.3405], ["H", 0.6667, 0.6667, 0.3405], ["H", 0.8333, 0.0, 0.3405], ["H", 0.6667, 0.1667, 0.3405], ["H", 0.8333, 0.5, 0.3405], ["H", 0.0, 0.8333, 0.3405], ["H", 0.0, 0.3333, 0.3405], ["Si", 0.9954, 0.5037, 0.0002], ["Si", 0.1675, 0.8316, 0.9986], ["Si", 0.0054, 0.0071, 0.001], ["Si", 0.1685, 0.3325, 0.0004], ["Si", 0.3337, 0.6652, 0.9997], ["Si", 0.3372, 0.1683, 0.9997], ["Si", 0.5005, 0.4988, 0.9986], ["Si", 0.6731, 0.8277, 0.0003], ["Si", 0.5025, 0.9995, 0.9993], ["Si", 0.6675, 0.3313, 0.0003], ["Si", 0.8303, 0.664, 0.0009], ["Si", 0.8329, 0.1628, 0.9997], ["C", 0.1659, 0.6658, 0.0132], ["C", 0.3343, 0.9985, 0.0126], ["C", 0.1716, 0.1688, 0.0144], ["C", 0.3336, 0.4993, 0.013], ["C", 0.5038, 0.833, 0.0125], ["C", 0.5017, 0.3328, 0.0136], ["C", 0.6658, 0.6621, 0.0148], ["C", 0.8362, 0.9998, 0.0142], ["C", 0.6675, 0.1648, 0.0135], ["C", 0.8315, 0.4989, 0.0144], ["C", 0.0015, 0.835, 0.0122], ["C", 0.9998, 0.3353, 0.0119], ["Si", 0.1663, 0.6664, 0.0546], ["Si", 0.3335, 0.9997, 0.0544], ["Si", 0.168, 0.1672, 0.0551], ["Si", 0.3335, 0.4997, 0.0545], ["Si", 0.501, 0.8335, 0.0543], ["Si", 0.5003, 0.3334, 0.0546], ["Si", 0.6661, 0.6653, 0.0551], ["Si", 0.8336, 0.9998, 0.055], ["Si", 0.6664, 0.1659, 0.0547], ["Si", 0.8325, 0.4996, 0.0552], ["Si", 0.0004, 0.8339, 0.0544], ["Si", 0.9999, 0.3341, 0.0543], ["C", 0.1667, 0.5, 0.0684], ["C", 0.3333, 0.8333, 0.0684], ["C", 0.1667, 1.0, 0.0684], ["C", 0.3333, 0.3333, 0.0684], ["C", 0.5, 0.6667, 0.0684], ["C", 0.5, 0.1667, 0.0684], ["C", 0.6667, 0.5, 0.0684], ["C", 0.8333, 0.8333, 0.0684], ["C", 0.6667, 1.0, 0.0684], ["C", 0.8333, 0.3333, 0.0684], ["C", 0.0, 0.6667, 0.0684], ["C", 0.0, 0.1667, 0.0684], ["Si", 0.1667, 0.5, 0.1097], ["Si", 0.3333, 0.8333, 0.1097], ["Si", 0.1667, 1.0, 0.1097], ["Si", 0.3333, 0.3333, 0.1097], ["Si", 0.5, 0.6667, 0.1097], ["Si", 0.5, 0.1667, 0.1097], ["Si", 0.6667, 0.5, 0.1097], ["Si", 0.8333, 0.8333, 0.1097], ["Si", 0.6667, 1.0, 0.1097], ["Si", 0.8333, 0.3333, 0.1097], ["Si", 0.0, 0.6667, 0.1097], ["Si", 0.0, 0.1667, 0.1097], ["C", 0.1667, 0.6667, 0.1234], ["C", 0.3333, 0.0, 0.1234], ["C", 0.1667, 0.1667, 0.1234], ["C", 0.3333, 0.5, 0.1234], ["C", 0.5, 0.8333, 0.1234], ["C", 0.5, 0.3333, 0.1234], ["C", 0.6667, 0.6667, 0.1234], ["C", 0.8333, 0.0, 0.1234], ["C", 0.6667, 0.1667, 0.1234], ["C", 0.8333, 0.5, 0.1234], ["C", 0.0, 0.8333, 0.1234], ["C", 0.0, 0.3333, 0.1234], ["Si", 0.1667, 0.6667, 0.1645], ["Si", 0.3333, 0.0, 0.1645], ["Si", 0.1667, 0.1667, 0.1645], ["Si", 0.3333, 0.5, 0.1645], ["Si", 0.5, 0.8333, 0.1645], ["Si", 0.5, 0.3333, 0.1645], ["Si", 0.6667, 0.6667, 0.1645], ["Si", 0.8333, 0.0, 0.1645], ["Si", 0.6667, 0.1667, 0.1645], ["Si", 0.8333, 0.5, 0.1645], ["Si", 0.0, 0.8333, 0.1645], ["Si", 0.0, 0.3333, 0.1645], ["C", 1.0, 0.5, 0.1781], ["C", 0.1667, 0.8333, 0.1781], ["C", 0.0, 0.0, 0.1781], ["C", 0.1667, 0.3333, 0.1781], ["C", 0.3333, 0.6667, 0.1781], ["C", 0.3333, 0.1667, 0.1781], ["C", 0.5, 0.5, 0.1781], ["C", 0.6667, 0.8333, 0.1781], ["C", 0.5, 1.0, 0.1781], ["C", 0.6667, 0.3333, 0.1781], ["C", 0.8333, 0.6667, 0.1781], ["C", 0.8333, 0.1667, 0.1781], ["Si", 1.0, 0.5, 0.2194], ["Si", 0.1667, 0.8333, 0.2194], ["Si", 0.0, 0.0, 0.2194], ["Si", 0.1667, 0.3333, 0.2194], ["Si", 0.3333, 0.6667, 0.2194], ["Si", 0.3333, 0.1667, 0.2194], ["Si", 0.5, 0.5, 0.2194], ["Si", 0.6667, 0.8333, 0.2194], ["Si", 0.5, 1.0, 0.2194], ["Si", 0.6667, 0.3333, 0.2194], ["Si", 0.8333, 0.6667, 0.2194], ["Si", 0.8333, 0.1667, 0.2194], ["C", 0.1667, 0.6667, 0.2331], ["C", 0.3333, 0.0, 0.2331], ["C", 0.1667, 0.1667, 0.2331], ["C", 0.3333, 0.5, 0.2331], ["C", 0.5, 0.8333, 0.2331], ["C", 0.5, 0.3333, 0.2331], ["C", 0.6667, 0.6667, 0.2331], ["C", 0.8333, 0.0, 0.2331], ["C", 0.6667, 0.1667, 0.2331], ["C", 0.8333, 0.5, 0.2331], ["C", 0.0, 0.8333, 0.2331], ["C", 0.0, 0.3333, 0.2331], ["H", 0.1667, 0.6667, 0.2564], ["H", 0.3333, 0.0, 0.2564], ["H", 0.1667, 0.1667, 0.2564], ["H", 0.3333, 0.5, 0.2564], ["H", 0.5, 0.8333, 0.2564], ["H", 0.5, 0.3333, 0.2564], ["H", 0.6667, 0.6667, 0.2564], ["H", 0.8333, 0.0, 0.2564], ["H", 0.6667, 0.1667, 0.2564], ["H", 0.8333, 0.5, 0.2564], ["H", 0.0, 0.8333, 0.2564], ["H", 0.0, 0.3333, 0.2564], ["B", 0.514, 0.2099, 0.7946], ["O", 0.1825, 0.5864, 0.8352], ["O", 0.1584, 0.3095, 0.9644], ["O", 0.303, 0.8297, 0.7313], ["Mg", 0.4855, 0.9094, 0.705], ["B", 0.9902, 0.0367, 0.6598], ["O", 0.1415, 0.8124, 0.8974], ["O", 0.8569, 0.8494, 0.7364], ["B", 0.4233, 0.8363, 0.8119], ["O", 0.9135, 0.9864, 0.8304], ["B", 0.1828, 0.6709, 0.8136], ["O", 0.4875, 0.3156, 0.8071], ["B", 0.4891, 0.1569, 0.8899], ["O", 0.1181, 0.2177, 0.7835], ["O", 0.2821, 0.4957, 0.734], ["O", 0.5684, 0.2742, 0.908], ["Mg", 0.2848, 0.9922, 0.656], ["O", 0.3249, 0.4863, 0.6823], ["O", 0.0054, 0.0059, 0.6319], ["N", 0.8226, 0.6546, 0.9628], ["B", 0.5673, 0.4479, 0.7024], ["Mg", 0.6882, 0.1747, 0.9421], ["B", 0.6026, 0.632, 0.8132], ["B", 0.8788, 0.5692, 0.9491], ["Mg", 0.3329, 0.6919, 0.7513], ["O", 0.5317, 0.1132, 0.7153], ["Mg", 0.5607, 0.8355, 0.8775], ["N", 0.2842, 0.9177, 0.8535], ["O", 0.8167, 0.8063, 0.9224], ["O", 0.2772, 0.3007, 0.8333], ["O", 0.5, 0.4921, 0.9638], ["N", 0.6488, 0.7583, 0.7971], ["O", 0.8083, 0.1819, 0.6328], ["N", 0.6329, 0.3665, 0.6953], ["N", 0.6748, 0.8308, 0.6359], ["Mg", 0.145, 0.7758, 0.7032], ["N", 0.7821, 0.0599, 0.8641], ["O", 0.0379, 0.1693, 0.9223], ["B", 0.2562, 0.9267, 0.8835], ["O", 0.3331, 0.673, 0.9645], ["Mg", 0.8775, 0.8505, 0.7956], ["O", 0.894, 0.4395, 0.8511], ["O", 0.1361, 0.8136, 0.6315], ["N", 0.8423, 0.6653, 0.7735], ["O", 0.9743, 0.693, 0.7337], ["Mg", 0.0837, 0.6899, 0.8585], ["B", 0.3484, 0.4679, 0.7107], ["O", 0.6867, 0.3221, 0.6332], ["N", 0.3097, 0.7534, 0.7948], ["Mg", 0.23, 0.9246, 0.8049], ["Mg", 0.8365, 0.2876, 0.7732], ["Mg", 0.3552, 0.0311, 0.739], ["O", 0.073, 0.705, 0.8143], ["O", 0.1613, 0.3445, 0.6325], ["O", 0.865, 0.6583, 0.6322], ["O", 0.6032, 0.8388, 0.6849], ["O", 0.6838, 0.1851, 0.675], ["Mg", 0.8582, 0.5466, 0.8094], ["O", 0.3519, 0.0459, 0.9017], ["Mg", 0.2817, 0.484, 0.847], ["Mg", 0.1767, 0.6621, 0.9405], ["N", 0.6906, 0.8143, 0.9635], ["B", 0.8891, 0.751, 0.7469], ["O", 0.6713, 0.3261, 0.9645], ["N", 0.5533, 0.7955, 0.7462], ["O", 0.1316, 0.1275, 0.6739], ["Mg", 0.0556, 0.1981, 0.8267], ["O", 0.4865, 0.4862, 0.6335], ["Mg", 0.0425, 0.3318, 0.9016], ["B", 0.0806, 0.1798, 0.9504], ["B", 0.4042, 0.3656, 0.8188], ["O", 0.0103, 0.4032, 0.6908], ["B", 0.4402, 0.9956, 0.8498], ["O", 0.0142, 0.5406, 0.6321], ["N", 0.8635, 0.9845, 0.6765], ["O", 0.4494, 0.957, 0.632], ["B", 0.3233, 0.639, 0.8979], ["Mg", 0.9422, 0.7515, 0.9061], ["N", 0.54, 0.1311, 0.8636], ["Mg", 0.9079, 0.0471, 0.7184], ["Mg", 0.1526, 0.4953, 0.6569], ["N", 0.0914, 0.9639, 0.7838], ["O", 0.9986, 0.6708, 0.6735], ["O", 0.5047, 0.001, 0.9622], ["O", 0.7105, 0.6188, 0.83], ["Mg", 0.776, 0.5413, 0.6693], ["O", 0.3952, 0.7777, 0.9095], ["O", 0.8206, 0.2419, 0.903], ["Mg", 0.7734, 0.3894, 0.8897], ["B", 0.8163, 0.9588, 0.8521], ["B", 0.7664, 0.7477, 0.9496], ["O", 0.7351, 0.8089, 0.8617], ["O", 0.6758, 0.9934, 0.9131], ["Mg", 0.1335, 0.3038, 0.7454], ["B", 0.6115, 0.2246, 0.6961], ["B", 0.7211, 0.8952, 0.6634], ["O", 0.0581, 0.3371, 0.8581], ["O", 0.3345, 0.1647, 0.6332], ["B", 0.5965, 0.7756, 0.7713], ["O", 0.8265, 0.1487, 0.9643], ["B", 0.7591, 0.0979, 0.8924], ["B", 0.3718, 0.8189, 0.6467], ["O", 0.8723, 0.549, 0.9192], ["O", 0.935, 0.496, 0.7706], ["Mg", 0.5128, 0.3411, 0.9455], ["O", 0.3294, 0.8417, 0.6739], ["Mg", 0.5015, 0.6512, 0.6564], ["N", 0.3354, 0.6809, 0.6355], ["N", 0.9158, 0.2362, 0.7363], ["B", 0.1614, 0.0899, 0.7013], ["O", 0.9146, 0.2811, 0.816], ["O", 0.4344, 0.4053, 0.717], ["O", 0.1246, 0.1384, 0.7253], ["O", 0.9772, 0.5312, 0.9635], ["O", 0.4043, 0.0886, 0.7822], ["B", 0.7263, 0.2296, 0.647], ["B", 0.9216, 0.6049, 0.7595], ["O", 0.4017, 0.615, 0.877], ["Mg", 0.6956, 0.1461, 0.8329], ["O", 0.0199, 0.0426, 0.9648], ["B", 0.9527, 0.3212, 0.7123], ["B", 0.0087, 0.676, 0.6433], ["O", 0.8927, 0.7046, 0.865], ["B", 0.1152, 0.0946, 0.7812], ["Mg", 0.667, 0.755, 0.7151], ["N", 0.5108, 0.9299, 0.832], ["O", 0.6558, 0.2392, 0.7967], ["Mg", 0.3091, 0.3199, 0.6525], ["Mg", 0.3269, 0.9997, 0.9449], ["Mg", 0.5144, 0.8238, 0.9455], ["B", 0.7821, 0.712, 0.8533], ["O", 0.3457, 0.1689, 0.9637], ["O", 0.6397, 0.5921, 0.6924], ["O", 0.2243, 0.0057, 0.7014], ["O", 0.1826, 0.5432, 0.9065], ["O", 0.1747, 0.8279, 0.9626], ["B", 0.9612, 0.3616, 0.8418], ["O", 0.4612, 0.5198, 0.8166], ["Mg", 0.8382, 0.9951, 0.9387]]}, "definitions": "The barrier for holes is the channel's valence edge less the insulator's, and that for electrons is the insulator's conduction edge less the channel's. By our own rule, the glass's valence edge passes over one filled level for every 20 anions, which in oxides usually puts it 0.2 to 0.7 eV under the highest, and with nitrogen can put it further. Its conduction edge passes over up to as many empty levels that are spread over fewer than ten atoms.", "run_times": ["r²SCAN and HSE06 on the channel's crystal (8 atoms): 8 s on 16 vCPUs (Intel Xeon).", "melt, quench and vibrations of the glass with PET-MAD, 6 runs (137 atoms): 1,331 to 2,767 s each on 4 vCPUs (AMD EPYC, Intel Xeon).", "r²SCAN relaxation of the glass in the DFT code, 6 runs (137 atoms): 206 to 700 s each on 16 vCPUs (AMD EPYC, Intel Xeon).", "levels of the glass in the DFT code, once with HSE06 and twice with dielectric-dependent PBE0, 6 runs (137 atoms): 286 to 802 s each on 16 vCPUs (AMD EPYC, Intel Xeon).", "melt and quench of the insulator on the channel with PET-MAD, 10 runs (307 atoms): 1,260 to 2,042 s each on 16 vCPUs (AMD EPYC).", "r²SCAN relaxation of the stack in the DFT code, 10 runs (403 atoms): 172 to 356 s each on 16 vCPUs (AMD EPYC, Intel Xeon)."]}